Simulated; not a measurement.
{"formula": "Ta3B2", "space_group": "P4/mbm", "property": "plasma frequency and Fermi velocity", "method": {"name": "r²SCAN", "program": "The DFT code and BoltzTraP2 26.3.1", "known_error": "In our tests on 28 metals, its plasma frequencies missed the measured ones by 13% in the median and were mostly too high, most of all in the magnets Fe and FeSn, at 1.7 and 2.6 times the measured."}, "notes": ["BoltzTraP2 interpolated the bands from 399 irreducible k-points. The sums over the Fermi surface are at 300 K, without spin–orbit coupling. The plasma frequency is Drude's, unscreened. All electrons are taken to have one mean free path λ, which isn't calculated. Correlations that make electrons heavier are left out."], "structure": {"cell": {"a": 6.183, "c": 3.289}, "sites": [["Ta", "2a", 0, 0, 0], ["Ta", "4h", 0.177, 0.677, 0.5], ["B", "4g", 0.3915, 0.8915, 0]], "relaxed_in": "r²SCAN", "starting_structure": "a calculated one from the Materials Project"}, "values": {"plasma_frequency_eV": 4.74, "rms_fermi_velocity_1e5_m_per_s": 6.65, "resistivity_times_mean_free_path_1e-16_ohm_m2": 15.3, "lowest_plasma_frequency_eV": 4.32, "highest_plasma_frequency_eV": 5.49, "resistivity_times_mean_free_path_along_best_axis_1e-16_ohm_m2": 11.8, "resistivity_times_mean_free_path_along_worst_axis_1e-16_ohm_m2": 18.0}, "ground_state": {"method": "r²SCAN", "program": "dft", "energy_above_hull_meV_per_atom": 0, "magnetic_order": "none"}, "notes_on_the_results": {"notes": ["The plasma frequency is 4.32 eV in the ab plane and 5.49 along c, with a root mean square of 4.74.", "The resistivity times λ is 18.0 × 10⁻¹⁶ Ω m² in the ab plane and 11.8 along c, with a harmonic mean of 15.3."]}, "run_times": {"this_property": ["r²SCAN single point with band energies (10 atoms, 350 k-points, bands at 74 k-points): 8 s on 4 vCPUs (AMD EPYC).", "r²SCAN single point with band energies, 4 runs (10 atoms, 350 k-points): from 4 s (bands at 165 k-points) to 8 s (bands at 320 k-points) on 16 vCPUs (AMD EPYC), summing to 23 s.", "BoltzTraP2, band interpolation and Boltzmann transport, 3 runs (10 atoms, 7 bands): from 9 s (74 irreducible k-points) to 10 s (399 irreducible k-points) on 4 vCPUs (AMD EPYC), summing to 28 s.", "Together these used 8.5 vCPU-minutes."]}}